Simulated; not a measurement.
{"formula": "AgCl", "space_group": "Fm-3m", "property": "shifts of the vibrations at Γ with pressure", "method": {"name": "harmonic modes at Γ, from force constants by perturbation theory in r²SCAN, in cells with 2% less and more volume, with the shape and atoms relaxed", "program": "Our DFT code, with our own scripts for the modes and their slopes", "known_error": "In our tests on 14 insulators without moments, half of 62 measured slopes, all under 10 cm⁻¹ per GPa, were met within 0.4, and nine in ten within 1.1."}, "notes": ["A Grüneisen parameter is −d ln ν/d ln V, and a slope is that times the frequency over the bulk modulus, both at zero pressure and 0 K.", "In our tests, two codes' Grüneisen parameters differed by up to 0.15 for lines above 170 cm⁻¹, and mostly by up to 0.4 for those from 90 to 150, and none under 90 was compared. For a line near 90 cm⁻¹ that pressure softens fast, they were −5.9 and −4.4.", "Polar modes are taken at their transverse frequencies.", "The remaining notes are on the crystal's structure and ground state.", "r²SCAN puts Cu's and Ag's filled d levels too high, so such a compound's gap is typically 1 to 2 eV too narrow, and can close."], "caution": "The crystal's structure or ground state is in some doubt; see the notes after the results.", "values": {"highest_mode_slope_cm-1_per_GPa": 8.5, "highest_mode_gruneisen_parameter": 3.7, "least_gruneisen_parameter_of_modes_from_50_cm-1": 3.7, "modes": [{"frequency_cm-1": 115, "symmetry": "T1u", "allowed_in": "infrared", "gruneisen_parameter": 3.7, "slope_cm-1_per_GPa": 8.5, "kinetic_energy_and_motion": "Cl 75%, Ag 25%"}], "bulk_modulus_GPa": 50}, "measured": ["The measured highest zone-centre phonon that isn't an LO mode is 119 cm⁻¹, at 25 K, from reflection spectra, on a bulk crystal (Strimer and co-authors).", "A measured frequency includes anharmonicity, which a harmonic one leaves out, and a mode that the measurement doesn't see can lie higher.", "Measured: bulk modulus 43.9 GPa.", "Measured: bulk modulus 44.03 GPa.", "Measured: bulk modulus 44 GPa."], "structure": {"cell": {"a": 5.546}, "sites": [["Ag", "4a", 0, 0, 0], ["Cl", "4b", 0.5, 0.5, 0.5]], "relaxed_in": "r²SCAN", "starting_structure": "a measured one from the Crystallography Open Database"}, "ground_state": {"method": "r²SCAN", "program": "our DFT code", "energy_above_hull_meV_per_atom": 0, "magnetic_order": "none"}, "notes_on_the_results": {"notes": ["A separate calculation of its harmonic spectrum, by frozen waves, found no imaginary mode at its own wavevectors.", "The remaining notes are on the crystal's structure and ground state.", "Only estimates put some other structures of this formula higher, so one may still be lower. They rest partly on a stored DFT result in VASP's r²SCAN+rVV10, shifted by a fit to the scale of our DFT code's r²SCAN, and partly on structures that a learned potential relaxed, and DFT didn't."]}, "run_times": {"this_property": ["Our DFT code, r²SCAN relaxation in a fixed cell, 3 runs (2 atoms, 1,024 k-points, 1 step): 3 to 5 s each on 4 vCPUs, summing to 12 s.", "Our DFT code, r²SCAN DFPT Γ-point phonons with their ground state, 3 runs (2 atoms, 6×6×6 k-mesh): 6 to 10 s each on 4 vCPUs (Intel Xeon), summing to 24 s.", "Together these used 2.4 vCPU-minutes."]}}